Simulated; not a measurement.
{"formula": "BaTi2O5", "space_group": "Pnma", "property": "electric field gradients and quadrupole couplings", "method": {"name": "r²SCAN", "program": "dft", "known_error": "In our tests on 74 crystals, 83 quadrupole couplings of various elements lay typically 10% from the measured ones, and within 25% four times in five, though small ones can be far off."}, "notes": ["The gradients are for atoms at rest. Vzz is the tensor's principal value of largest size. A coupling is the size of eQVzz/h, for the isotope's tabulated quadrupole moment Q (Stone, IAEA, INDC(NDS)-0833, 2021). A site's number counts its element's sites in the structure's order.", "The remaining notes are on the crystal's structure and ground state.", "In a wide-gap oxide of Ti, V, Nb, Ta, Mo or W, the gap in r²SCAN is typically 0 to 15% below the measured edge of absorption, by our tests."], "caution": "Some of these results are doubtful; see the notes after them.", "structure": {"cell": {"a": 10.31, "b": 3.918, "c": 10.913}, "sites": [["Ba", "4c", 0.05, 0.25, 0.177], ["Ti", "4c", 0.1469, 0.25, 0.5923], ["Ti", "4c", 0.2662, 0.25, 0.8974], ["O", "4c", 0.0996, 0.25, 0.9247], ["O", "4c", 0.1991, 0.25, 0.4169], ["O", "4c", 0.2655, 0.25, 0.7201], ["O", "4c", 0.3258, 0.25, 0.0694], ["O", "4c", 0.4895, 0.25, 0.8507]], "relaxed_in": "r²SCAN", "starting_structure": "a calculated one from the Materials Project"}, "values": {"sites": {"Ba": {"Vzz_1e21_V_per_m2": 9.88, "asymmetry": 0.04, "isotope": "137Ba", "quadrupole_coupling_size_MHz": 56.4, "highest_NQR_line_MHz": 28.2}, "Ti1": {"Vzz_1e21_V_per_m2": -3.12, "asymmetry": 0.14, "Vzz_axis": "at 20° to its shortest bond (to O)", "isotope": "49Ti", "quadrupole_coupling_size_MHz": 18.7, "highest_NQR_line_MHz": 3.99}, "Ti2": {"Vzz_1e21_V_per_m2": 2.38, "asymmetry": 0.79, "Vzz_axis": "along b", "isotope": "49Ti", "quadrupole_coupling_size_MHz": 14.2, "highest_NQR_line_MHz": 2.85}, "O1": {"Vzz_1e21_V_per_m2": -0.65, "asymmetry": 0.81, "isotope": "17O", "quadrupole_coupling_size_MHz": 0.399, "highest_NQR_line_MHz": 0.109}, "O2": {"Vzz_1e21_V_per_m2": -3.36, "asymmetry": 0.36, "isotope": "17O", "quadrupole_coupling_size_MHz": 2.08, "highest_NQR_line_MHz": 0.609}, "O3": {"Vzz_1e21_V_per_m2": 1.83, "asymmetry": 0.35, "isotope": "17O", "quadrupole_coupling_size_MHz": 1.13, "highest_NQR_line_MHz": 0.332}, "O4": {"Vzz_1e21_V_per_m2": 2.56, "asymmetry": 0.93, "isotope": "17O", "quadrupole_coupling_size_MHz": 1.58, "highest_NQR_line_MHz": 0.424}, "O5": {"Vzz_1e21_V_per_m2": 0.57, "asymmetry": 0.64, "isotope": "17O", "quadrupole_coupling_size_MHz": 0.353, "highest_NQR_line_MHz": 0.099}}}, "ground_state": {"method": "r²SCAN", "program": "dft", "energy_above_hull_meV_per_atom": 1, "magnetic_order": "none"}, "notes_on_the_results": {"notes": ["Where the asymmetry is near 1, Vzz's sign and axis say little."]}, "run_times": {"this_property": ["r²SCAN single point with electric field gradients (32 atoms, 90 k-points): 10 s on 16 vCPUs (AMD EPYC)."]}}